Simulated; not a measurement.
{"formula": "TlVO3", "space_group": "Pbcm", "property": "quasiparticle band gap", "method": {"name": "G₀W₀ from r²SCAN with the DFT code's correction for the incomplete basis, without phonons or spin–orbit coupling, but for the values that name the coupling", "program": "The DFT code, with the basis correction from", "known_error": "In our tests on 28 compounds of Ti, V or Cr, G₀W₀ from r²SCAN with the basis correction and the self-energy's diagonal alone missed 9 measured band gaps by 0.3 eV on average (by 6% in the median) and by 0.9 at worst, and was too wide in 7 and too narrow in 2. It lay from 0.27 eV below to 2.61 eV above the 19 measured optical gaps, which excitons can lower, and differed from them by 32% in the median. Spin–orbit coupling was included in 24 of those tests."}, "notes": ["For the gap with spin–orbit coupling, each band edge is moved as the coupling moves it in r²SCAN.", "Excitons absorb light below this gap: by some tens of meV in a covalent semiconductor, by up to several tenths of an eV in an oxide, and by 1 to 4 eV where molecular ions or separate groups, such as NO₂⁻ or VO₄³⁻, hold them.", "Coordinates of k are in the reciprocal axes of the conventional cell."], "structure": {"cell": {"a": 5.226, "b": 11.092, "c": 5.749}, "sites": [["Tl", "4d", 0.0662, 0.0968, 0.25], ["V", "4d", 0.4658, 0.8342, 0.25], ["O", "4c", 0.4255, 0.25, 0], ["O", "4d", 0.1507, 0.8445, 0.25], ["O", "4d", 0.4116, 0.4697, 0.25]], "relaxed_in": "r²SCAN", "starting_structure": "a calculated one from the Materials Project"}, "values": {"band_gap_eV": 4.61, "gap_type": "indirect", "valence_top_at": "Γ", "conduction_bottom_at": "zone-boundary point k = (0.5, 0, 0)", "least_direct_gap_eV": 4.67, "least_direct_gap_at": "Γ", "numerical_error_eV": 0.25, "quasiparticle_weight_at_valence_top": 0.75, "quasiparticle_weight_at_conduction_bottom": 0.73, "gap_between_the_same_states_in_r²SCAN_eV": 3.12, "gap_between_the_same_states_with_bare_exchange_eV": null, "band_gap_with_spin_orbit_eV": 4.57, "least_direct_gap_with_spin_orbit_eV": 4.65}, "ground_state": {"method": "r²SCAN", "program": "dft", "energy_above_hull_meV_per_atom": 2, "band_gap_eV": 3.11, "band_gap_with_spin_orbit_eV": 3.07, "magnetic_order": "none"}, "notes_on_the_results": {"notes": ["On 18 k-points, with the screening and the empty bands cut off at 100 eV, G₀W₀'s gap is an unconverged 4.94 eV between the final edge states. Extrapolating the mesh, from 8 and 18 points, changes that by −0.02 eV. The DFT code's own correction for the incomplete basis, taken from two further runs on that finer mesh, one without it and one with it and with the program's own choice of bands and screening cutoff, changes it by −0.31 eV. An edge lies between the mesh's points, where the correction is interpolated. The numerical error is about ±0.25 eV, mostly from the basis. The basis's share of that error isn't measured for this crystal, but is taken as 40% of the correction, and at least 0.25 eV.", "An edge lies at a k-point that only the coarser mesh has, so the gap with bare exchange isn't given.", "The compact d levels of V converge very slowly with the basis in GW, so where they form a band edge, the gap rests on the DFT code's correction for that basis, and may be off by a few tenths of an eV. Its accuracy isn't established for V, where the error may be larger.", "As is usual, this G₀W₀ takes only the self-energy's diagonal, and linearises the quasiparticle equation. The weights Z are from the runs without the basis correction.", "The DFT code gives the quasiparticle levels and their correction for the basis, and our own scripts extrapolate them in k-points and interpolate them onto a denser mesh of k-points."]}, "run_times": {"this_property": ["G₀W₀@r²SCAN quasiparticle energies with their ground state (20 atoms, 8 k-points, 845 bands, 100 eV screening cutoff): 94 s on 4 vCPUs (Intel Xeon).", "G₀W₀@r²SCAN quasiparticle energies with their ground state (20 atoms, 18 k-points, 845 bands, 100 eV screening cutoff): 65 s on 16 vCPUs (Intel Xeon).", "r²SCAN single point with band energies, 2 runs (20 atoms, 24 k-points): 14 s (bands at 7 k-points) and 14 s (bands at 2 k-points) on 4 vCPUs (Intel Xeon).", "G₀W₀@r²SCAN quasiparticle energies without the basis correction, with their ground state (20 atoms, 18 k-points, 845 bands, 100 eV screening cutoff): 75 s on 4 vCPUs (Intel Xeon).", "G₀W₀@r²SCAN quasiparticle energies with the basis correction, with their ground state (20 atoms, 18 k-points, 550 bands, 101 eV screening cutoff): 71 s on 4 vCPUs (Intel Xeon).", "r²SCAN+SOC single point with band energies (20 atoms, 24 k-points, with a search for the band edges over many further k-points): 24 s on 16 vCPUs (Intel Xeon).", "Together these used 42 vCPU-minutes."]}}